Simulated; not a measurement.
{"series": "The intrinsic stacking fault on (1 1 1) in fcc Ir(1−x)Rh(x)", "what_changes": "the composition", "about": "These values are gathered from the members' own records, and the series may have further members that aren't given here. A pair of members is compared in the methods that have both. The methods disagree on it if two put it in opposite orders, each by more than any stated margin, and it's otherwise too close to tell if one is within that margin. Signs are counted likewise. A percentage is null where the mean size is within the margin. Agreement between methods doesn't show that they're right.", "quantities": [{"quantity": "the fault's energy, in mJ/m²", "methods_and_checks": ["r²SCAN relaxed a member in the DFT code, with plane waves and PAW, and any other functional is a single point on that structure, scaled to its own volume but for HSE06 and TASK. The changes from the pure host missed their check against six measured alloys, of Cu, Ag, Ni and Ge. All fell, as measured, but five fell too far, and the median error was 91% (19 mJ/m²). In Cu that can take the energy below zero, where the measured ones stay positive. The one semiconductor was GeSi, whose measured change is within its own error. Real alloys needn't be random."], "members": [{"member": "x = 0", "r2SCAN": 456.0, "PBEsol": 405.0, "RPBE": 373.0}, {"member": "x = 0.25", "note": "Its 3 quasirandom cells span 2.0 mJ/m².", "r2SCAN": 387.0, "PBEsol": 348.0, "RPBE": 317.0}, {"member": "x = 0.5", "note": "Its 3 quasirandom cells span 1.0 mJ/m².", "r2SCAN": 325.0, "PBEsol": 294.0, "RPBE": 266.0}, {"member": "x = 0.75", "note": "Its 3 quasirandom cells span 0.8 mJ/m².", "r2SCAN": 282.0, "PBEsol": 254.0, "RPBE": 231.0}], "agreement": {"margin": 3.0, "all methods": {"on_each_member's_sign": {"agree": 4, "disagree": 0}, "on_each_pair's_order": {"agree": 6, "disagree": 0}}, "PBEsol against r2SCAN": {"on_each_member's_sign": {"agree": 4, "disagree": 0}, "on_each_pair's_order": {"agree": 6, "disagree": 0}, "mean_difference": -37.2, "mean_absolute_difference_as_percent_of_the_mean_size": 10.3, "mean_absolute_difference_in_changes_between_members_as_percent_of_their_mean_size": 13.2}, "RPBE against r2SCAN": {"on_each_member's_sign": {"agree": 4, "disagree": 0}, "on_each_pair's_order": {"agree": 6, "disagree": 0}, "mean_difference": -65.8, "mean_absolute_difference_as_percent_of_the_mean_size": 18.1, "mean_absolute_difference_in_changes_between_members_as_percent_of_their_mean_size": 18.3}}}]}